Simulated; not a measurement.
{"formula": "Sc4RhCu2Ag", "space_group": "R-3m", "property": "plasma frequency and Fermi velocity", "method": {"name": "r²SCAN", "program": "The DFT code and BoltzTraP2 26.3.1", "known_error": "In our tests on 28 metals, its plasma frequencies missed the measured ones by 13% in the median and were mostly too high, most of all in the magnets Fe and FeSn, at 1.7 and 2.6 times the measured."}, "notes": ["BoltzTraP2 interpolated the bands from 1030 irreducible k-points. The sums over the Fermi surface are at 300 K, without spin–orbit coupling. The plasma frequency is Drude's, unscreened. All electrons are taken to have one mean free path λ, which isn't calculated. Correlations that make electrons heavier are left out."], "structure": {"cell": {"a": 4.637, "c": 22.724}, "sites": [["Sc", "6c", 0, 0, 0.1201], ["Sc", "6c", 0, 0, 0.3711], ["Rh", "3a", 0, 0, 0], ["Cu", "6c", 0, 0, 0.2491], ["Ag", "3b", 0, 0, 0.5]], "relaxed_in": "r²SCAN", "starting_structure": "a calculated one from the Alexandria database"}, "values": {"plasma_frequency_eV": 4.79, "rms_fermi_velocity_1e5_m_per_s": 4.64, "resistivity_times_mean_free_path_1e-16_ohm_m2": 10.5, "lowest_plasma_frequency_eV": 4.58, "highest_plasma_frequency_eV": 4.9, "resistivity_times_mean_free_path_along_best_axis_1e-16_ohm_m2": 10.1, "resistivity_times_mean_free_path_along_worst_axis_1e-16_ohm_m2": 11.4}, "ground_state": {"method": "r²SCAN", "program": "dft", "energy_above_hull_meV_per_atom": 14, "magnetic_order": "none"}, "notes_on_the_results": {"notes": ["The plasma frequency is 4.90 eV in the ab plane and 4.58 along c, with a root mean square of 4.79. On their own k-mesh, these sums have 0.72 states per eV and atom at the Fermi level.", "The resistivity times λ is 10.1 × 10⁻¹⁶ Ω m² in the ab plane and 11.4 along c, with a harmonic mean of 10.5."]}, "run_times": {"this_property": ["r²SCAN single point with band energies, 2 runs (8 atoms, 392 k-points): 17 s (bands at 58 k-points) and 25 s (bands at 144 k-points) on 4 vCPUs (AMD EPYC).", "r²SCAN single point with band energies, 5 runs (8 atoms, 392 k-points): from 12 s (bands at 396 k-points) to 19 s (bands at 1,030 k-points) on 16 vCPUs (AMD EPYC), summing to 72 s.", "BoltzTraP2, band interpolation and Boltzmann transport, 4 runs (8 atoms, 6 bands): from 6 s (396 irreducible k-points) to 12 s (1,030 irreducible k-points) on 4 vCPUs (AMD EPYC), summing to 32 s.", "Together these used 24 vCPU-minutes."]}}